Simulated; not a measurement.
{"formula": "LaAs3S6", "space_group": "P2_1/m", "property": "refractive index and optical absorption", "method": {"name": "r²SCAN+rVV10 by independent particles, moved to HSE06's gap, without excitons, local fields, phonons or spin–orbit coupling", "program": "dft", "known_error": "In our tests on 54 crystals with direct gaps over 1.2 eV, it missed the refractive index measured below the gap by 3% on average, while Abbe numbers were about a quarter too high, and absorption near the edge was often only half the measured."}, "notes": ["The onsets share the error of HSE06's gap. In our tests on 150 semiconductors to which it gave 1 to 4 eV, HSE06 missed the measured gap by 0.3 eV on average, and was up to about 1 eV too narrow in ionic ones.", "Coordinates of k are in the reciprocal axes of the conventional cell."], "caution": "Some of these results are doubtful; see the notes after them.", "values": {"refractive_index_at_long_wavelengths": 3.09, "electronic_permittivity": 9.56, "refractive_index_at_589_nm": 3.64, "refractive_index_at_589_nm_by_polarisation": {"at 26° from a": 3.06, "at 44° from c": 3.66, "along b": 4.12}, "birefringence_at_long_wavelengths": 0.539, "birefringence_at_589_nm": 1.054, "abbe_number": null, "onset_of_direct_absorption_at_1_per_μm_eV": 1.68, "onset_above_band_gap_eV": 0.29, "onset_of_direct_absorption_at_10_per_μm_eV": 2.45, "direct_absorption_at_589_nm_per_μm": 3.7, "efficiency_of_an_ideal_solar_cell_0.5_μm_thick_by_direct_absorption_percent": 24.4}, "structure": {"cell": {"a": 11.484, "b": 3.702, "c": 11.493, "beta": 107.48}, "sites": [["La", "2e", 0.1899, 0.25, 0.037], ["As", "2e", 0.3384, 0.25, 0.4563], ["As", "2e", 0.6128, 0.25, 0.1423], ["As", "2e", 0.9381, 0.25, 0.6994], ["S", "2e", 0.1354, 0.25, 0.4564], ["S", "2e", 0.2494, 0.25, 0.7958], ["S", "2e", 0.597, 0.25, 0.4084], ["S", "2e", 0.6069, 0.25, 0.9422], ["S", "2e", 0.764, 0.25, 0.751], ["S", "2e", 0.9744, 0.25, 0.1248]], "relaxed_in": "r²SCAN+rVV10", "starting_structure": "a calculated one from the Open Quantum Materials Database"}, "ground_state": {"method": "r²SCAN+rVV10", "program": "dft", "energy_above_hull_meV_per_atom": 79, "magnetic_order": "none"}, "notes_on_the_results": {"notes": ["Every transition is moved up by 0.48 eV, which makes the least direct gap 1.42 eV, as in HSE06. The band gap in HSE06 is 1.39 eV, and without phonons nothing is absorbed between the two.", "The transition across r²SCAN+rVV10's least direct gap, at a point near k = (0.29, 0, 0.27), is weak: its Kane energy 2|p|²/m is 0.04 eV, as a mean over polarisations. The first transition at that point whose mean Kane energy is 1 eV or more lies 1.11 eV higher.", "Some polarisation reaches 1 per μm at 1.45 eV, and at 1.94 eV all of them do, a spread of 0.49 eV. The first polarisation lies at 29° from a and the last along b, 90° apart.", "Up to 8 eV, the mean ε₂, smoothed by 0.1 eV, has a peak of 15 at 4.8 eV.", "Light of 589 nm lies above the direct gap, so the index there is the real part of a complex one, which we haven't tested and which can change fast with the wavelength. The mean index rises by 0.3636 from 656 to 486 nm, for an Abbe number of 7.3, which doesn't count, since the crystal absorbs at or near those wavelengths.", "Sunlight (AM1.5G) offers 33.4 mA/cm² above the band gap of 1.39 eV, of which a film 500 nm thick on a mirror, with no reflection at its front, absorbs 24.5. With only the radiative loss of a perfect absorber with that gap, a film's efficiency would be 24.4%.", "Local fields would lower the index and the absorption most for light polarised perpendicular to its chains. r²SCAN+rVV10 misplaces the f levels of La, so the transitions from or to them are unreliable.", "The remaining notes are on the crystal's structure and ground state.", "At its size, the gap in r²SCAN+rVV10 is typically 20 to 40% too narrow, by our tests, and can be under half the real one."]}, "run_times": {"this_property": ["HSE06 single point with band energies (20 atoms, 36 k-points, bands at 5 k-points): 27 s on 32 vCPUs (AMD EPYC).", "r²SCAN+rVV10 single point with independent-particle optics (20 atoms, 72 k-points, 203 bands, k·p interpolation between the k-points): 45 s on 16 vCPUs (AMD EPYC).", "r²SCAN+rVV10 single point with independent-particle optics (20 atoms, 72 k-points, 1 k-point for the optics, 54 empty bands): 23 s on 16 vCPUs (AMD EPYC).", "Together these used 33 vCPU-minutes."]}}